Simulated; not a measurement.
{"formula": "C10H20CaN2O8S2", "space_group": "P-1", "property": "Bader charges", "method": {"name": "r²SCAN+rVV10, with Bader's analysis of the density", "program": "our DFT code", "known_error": "In our tests on over 100 crystals, our DFT code's and VASP's mean charges of an element differed by 0.01 e in the median, and by about 0.3 e at most, in perchlorates, where our DFT code's match a calculation with all the electrons."}, "notes": ["Sites are numbered by element in the order of the structure's list, and are given only where an element's atoms differ by 0.05 e or more.", "A Bader charge is not an oxidation state: in a salt it's usually smaller, and in an alloy it also counts how the atoms share the space.", "Our own script averages the atoms' charges, and gives any maximum of the density on a bond between two like atoms of a non-metal or metalloid to those atoms.", "The remaining notes are on the crystal's structure and ground state.", "The gap in r²SCAN+rVV10 is typically 20 to 30% too narrow, by our tests."], "structure": {"cell": {"a": 5.472, "b": 7.818, "c": 9.572, "alpha": 72.01, "beta": 84.53, "gamma": 91.06}, "sites": [["Ca", "1a", 0, 0, 0], ["C", "2i", 0.058, 0.5716, 0.1871], ["C", "2i", 0.2073, 0.598, 0.5902], ["C", "2i", 0.2098, 0.7804, 0.4721], ["C", "2i", 0.2825, 0.5694, 0.0859], ["C", "2i", 0.4556, 0.82, 0.3773], ["O", "2i", 0.0767, 0.2974, 0.8369], ["O", "2i", 0.2623, 0.9321, 0.8172], ["O", "2i", 0.3211, 0.0241, 0.1279], ["O", "2i", 0.3928, 0.1645, 0.3152], ["N", "2i", 0.0099, 0.4254, 0.3046], ["H", "2i", 0.0593, 0.7848, 0.4036], ["H", "2i", 0.1196, 0.3196, 0.3125], ["H", "2i", 0.1824, 0.8841, 0.5262], ["H", "2i", 0.2086, 0.4888, 0.5409], ["H", "2i", 0.2309, 0.5944, 0.9742], ["H", "2i", 0.3715, 0.5898, 0.6484], ["H", "2i", 0.371, 0.4422, 0.1211], ["H", "2i", 0.4122, 0.6797, 0.0812], ["H", "2i", 0.3961, 0.1782, 0.5545], ["H", "2i", 0.4954, 0.7239, 0.3171], ["S", "2i", 0.4772, 0.0355, 0.2413]], "relaxed_in": "r²SCAN+rVV10", "starting_structure": "a measured one from the Crystallography Open Database"}, "values": {"mean_charges_e": {"Ca": 1.69, "C": 0.34, "O": -1.4, "N": -1.32, "H": 0.1, "S": 3.37}, "charges_of_unlike_sites_e": {"C1": 1.5, "C2": 0.38, "C3": 0.03, "C4": -0.06, "C5": -0.15, "O1": -1.29, "O2": -1.43, "O3": -1.44, "O4": -1.42, "H1": 0.03, "H2": 0.49, "H3": 0.04, "H4": 0.03, "H5": 0.06, "H6": 0.05, "H7": 0.06, "H8": 0.07, "H9": 0.08, "H10": 0.07}, "mean_basin_volumes_Å3": {"Ca": 12.1, "C": 7.9, "O": 17.4, "N": 14.1, "H": 5.9, "S": 5.0}}, "ground_state": {"method": "r²SCAN+rVV10", "program": "our DFT code", "energy_above_hull_meV_per_atom": 114, "magnetic_order": "none"}, "notes_on_the_results": {"notes": ["The remaining notes are on the crystal's structure and ground state.", "Its volume ends 5% smaller than in the measured structure from which it began. The calculation leaves out thermal and zero-point expansion."]}, "run_times": {"this_property": ["Our DFT code, r²SCAN+rVV10 single point with Bader charges (43 atoms, 105 k-points): 25 s on 16 vCPUs (AMD EPYC)."]}}